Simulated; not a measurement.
{"formula": "Pt9ZnGa2", "space_group": "P4/mmm", "property": "relaxed structure and formation energy", "method": {"name": "r²SCAN", "program": "our DFT code", "known_error": "On alloys and other crystals with few anions or none in our tests, it missed measured formation enthalpies by 0.05 eV per atom and volumes by 1.5% on average. Its competing phases and elements may have used any of our builds. Put on one zero, their energies agreed within 0.13 meV per atom in nine of ten, but about one magnetic run in fifty ended in another state."}, "notes": ["A learned potential took the relaxation's first steps, and DFT finished it. No distortion of lower symmetry was looked for, except any that an order of spins or orbitals brings, so the crystal may be unstable against one.", "The values with spin–orbit coupling rest on a further run, with no atom moved. All the others leave it out. In our tests on six compounds, our DFT code and VASP differed by 0.01 eV per atom on average in the coupling's effect on the formation energy.", "The hull is built from a list of measured and predicted phases of these elements, in the same method. Most of those were relaxed by a learned potential and then loosely by DFT, which in a few left the potential's cell as it was.", "In our tests the cohesive energies of 22 transition metals missed by 0.4 eV per atom on average, and a compound carries its elements' errors in proportion.", "The states at the Fermi level are averaged over about 0.1 eV.", "A label such as Pt1 counts that element's sites, in the structure's order.", "The formation energy is relative to fcc Pt, hcp Zn and α-Ga.", "Our list of phases has no other structure of this formula, so none was compared."], "values": {"formation_energy_eV_per_atom": -0.423, "energy_above_hull_meV_per_atom": 18, "cohesive_energy_eV_per_atom": 5.28, "band_gap_eV": 0.0, "states_at_fermi_level_per_eV_per_atom": 0.74, "unenhanced_sommerfeld_coefficient_mJ_per_K2_per_mol_of_atoms": 1.76, "density_g_per_cm3": 18.24, "volume_Å3_per_atom": 14.87, "magnetic_order": "none", "formation_energy_with_spin_orbit_eV_per_atom": -0.393, "band_gap_with_spin_orbit_eV": 0.0, "states_at_fermi_level_with_spin_orbit_per_eV_per_atom": 0.76, "dimensions_of_bonding": 3, "is_polar": false, "nearest_neighbours_Å": {"Pt–Ga": 2.75, "Pt–Pt": 2.76, "Pt–Zn": 2.76}, "neighbours": {"Pt1": "4 Zn at 2.76 Å and 8 Pt at 2.76 Å [cuboctahedron]", "Pt2": "8 Pt at 2.76 Å and 4 Ga at 2.78 Å [cuboctahedron]", "Pt3": "4 Ga at 2.76 Å and 8 Pt at 2.76 Å [cuboctahedron]", "Pt4": "2 Ga at 2.75 Å, 8 Pt at 2.76 Å and 2 Zn at 2.76 Å [cuboctahedron]", "Zn": "12 Pt at 2.76 Å [cuboctahedron]", "Ga": "12 Pt (4 at 2.75, 4 at 2.76 and 4 at 2.78 Å) [cuboctahedron]"}, "shortest_distances_of_other_pairs_Å": {"Zn–Ga": 3.89, "Zn–Zn": 3.9, "Ga–Ga": 3.9}, "lowest_mixture_of_other_formulas": [{"formula": "Pt3Ga", "space_group": "P4/mbm", "share_of_atoms": 0.667, "formation_energy_eV_per_atom": -0.48, "structure_is_from": "the Materials Project"}, {"formula": "Pt3Zn", "space_group": "Pm-3m", "share_of_atoms": 0.333, "formation_energy_eV_per_atom": -0.364, "structure_is_from": "the Materials Project"}], "energy_above_that_mixture_meV_per_atom": 18}, "structure": {"cell": {"a": 3.902, "c": 11.724}, "sites": [["Pt", "1a", 0, 0, 0], ["Pt", "2e", 0, 0.5, 0.5], ["Pt", "2g", 0, 0, 0.3336], ["Pt", "4i", 0, 0.5, 0.1665], ["Zn", "1c", 0.5, 0.5, 0], ["Ga", "2h", 0.5, 0.5, 0.3316]], "relaxed_in": "r²SCAN", "before_relaxation": {"source": "a calculated one from the Alexandria database", "space_group": "P4/mmm", "cell": {"a": 3.938, "c": 11.832}, "sites": [["Pt", "1a", 0, 0, 0], ["Pt", "2e", 0, 0.5, 0.5], ["Pt", "2g", 0, 0, 0.3336], ["Pt", "4i", 0, 0.5, 0.1664], ["Zn", "1c", 0.5, 0.5, 0], ["Ga", "2h", 0.5, 0.5, 0.3311]]}}, "notes_on_the_results": {"notes": ["The relaxed crystal is itself among the listed phases, one from Alexandria.", "No lower state came from starting with parallel or opposed spins."]}, "run_times": {"relaxation_and_ground_state": ["The learned potential PET-MAD, first guess at the structure, which DFT may not use (12 atoms): 12 s on 4 vCPUs (AMD EPYC).", "Our DFT code, r²SCAN single point, 12 runs (12 atoms): from 9 s (243 k-points, light settings) to 55 s (486 k-points) on 4 vCPUs, summing to 5.1 min.", "Our DFT code, r²SCAN single point, 2 runs (12 atoms, 243 k-points, spin-polarised, light settings): 12 to 15 s each on 16 vCPUs (AMD EPYC).", "Our DFT code, r²SCAN relaxation, 2 runs (12 atoms, 4 steps): 6 s (196 k-points) and 9 s (486 k-points) on 16 vCPUs (AMD EPYC).", "Our DFT code, r²SCAN single point with band energies (12 atoms, 256 k-points, bands at 126 k-points): 13 s on 16 vCPUs (AMD EPYC).", "Our DFT code, r²SCAN single point with density of states (12 atoms, 128 k-points, 1,024-point k-mesh for the density of states): 22 s on 4 vCPUs (AMD EPYC).", "Our DFT code, r²SCAN+SOC single point with density of states (12 atoms, 128 k-points, 1,024-point k-mesh for the density of states): 27 s on 16 vCPUs (AMD EPYC).", "Together these used 45 vCPU-minutes."]}}